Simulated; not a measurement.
{"formula": "BaVTeO6", "space_group": "P-31c", "property": "band gap and magnetic moments under pressure", "method": {"name": "r²SCAN, from cells of slightly less and more volume with the shape and atoms relaxed, at 0 K", "program": "dft", "known_error": "In our tests of r²SCAN on nine mostly stiff crystals without moments, the gap's dE/d ln V was on average 1.0 eV from the measured one and its dE/dP 7 meV per GPa, though a soft crystal's error per GPa can be many times that, and those tests say nothing of a magnet's slopes."}, "notes": ["The slopes leave out spin–orbit coupling, which can change them.", "The remaining notes are on the crystal's structure and ground state.", "r²SCAN can choose the wrong magnetic order, or give one to a crystal that really has none."], "caution": "Some of these results are doubtful; see the notes after them.", "structure": {"cell": {"a": 5.203, "c": 11.444}, "sites": [["Ba", "2b", 0, 0, 0], ["V", "2c", "1/3", "2/3", 0.25], ["Te", "2d", "2/3", "1/3", 0.25], ["O", "12i", -0.0002, 0.3983, 0.654]], "relaxed_in": "r²SCAN", "starting_structure": "a calculated one from the Alexandria database"}, "values": {"gap_slope_with_pressure_meV_per_GPa": 0.0, "gap_slope_with_log_volume_eV": 0.0, "least_direct_gap_slope_with_log_volume_eV": -0.14, "log_moment_slope_with_log_volume": 0.16, "hydrostatic_bulk_modulus_GPa": 88.2}, "ground_state": {"method": "r²SCAN", "program": "dft", "energy_above_hull_meV_per_atom": 55, "band_gap_eV": 1.0, "band_gap_with_spin_orbit_eV": 1.0, "magnetic_order": "antiferromagnetic"}, "notes_on_the_results": {"notes": ["With 2% less and more volume (steps of 0.02 in ln V), and the shape and atoms relaxed, in the same magnetic order, the pressure changes by +1.84 and −1.69 GPa, which is a bulk modulus of 88.2 GPa. Each 1% of volume changes a by 0.17% and c by 0.66%.", "The r²SCAN gap changes by +1 meV when squeezed and by +1 meV when stretched, so dE/d ln V is 0.00 eV and dE/dP is 0.0 meV per GPa. The two sides differ, so that slope is rough.", "The least direct gap changes by +4 meV when squeezed and by −2 meV when stretched, so its dE/d ln V is −0.14 eV and its dE/dP is 1.6 meV per GPa.", "The integral of the spin density's size, which is 0.13 μB per atom, changes by −0.32% when squeezed and by +0.33% when stretched, so d ln m/d ln V is 0.16.", "A slope of under 1 eV in the volume is within the method's error, so even its sign is unsure.", "The remaining notes are on the crystal's structure and ground state.", "Without a U, the gap in r²SCAN of a compound with moments on an open d shell can be several times too narrow."]}, "run_times": {"this_property": ["r²SCAN relaxation in a fixed cell, 7 runs (36 atoms, 72 k-points, spin-polarised): from 40 s (2 steps) to 84 s (6 steps) on 16 vCPUs (AMD EPYC), summing to 7.4 min.", "r²SCAN single point with band energies, 3 runs (36 atoms, 72 k-points, bands at 27 k-points, spin-polarised): 42 to 48 s each on 16 vCPUs (AMD EPYC), summing to 2.2 min.", "Together these used 2.6 vCPU-hours."]}}